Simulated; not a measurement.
{"material": "amorphous SiO₂/largely crystalline HfO₂ with an oxide layer of 75% Ta and 25% Gd", "family": "dipole layers between amorphous silica and largely crystalline hafnia", "design": {"dopant": "Gd", "codopant": "Ta", "share": 75}, "added_cations_1e14_per_cm2": {"Gd": 1.81, "Ta": 5.44}, "method": "Learned potentials made this structure. NEP89 quenched the two films, and PET-MAD relaxed them, and then, with every mass set to 25 u, melted the middle of the stack at 5000 K, held it at 3200 K for 4.5 ps, cooled it to 1400 K in 9 ps and then to 100 K, and relaxed it. r²SCAN in VASP at 420 eV (PAW, Γ point, dipole correction) then relaxed it for up to 12 steps, towards 0.12 eV/Å. Atoms tagged 0 stayed where the potentials put them, and those tagged 2 moved as one body. A threshold shift is the vacuum step of a blank, which is the same stack with a layer of HfO₂, less this stack's. The learned potential is poor for open 4f shells, so it melted Y in place of Gd, and only the DFT relaxation tells the two apart. There Gd is trivalent, with its 4f electrons held in the core, so their levels are left out of the gap. Our DFT code has no PAW file of Eu, Gd or Yb with 4f in the core, so VASP calculated these cells. The undoped ones are our DFT code's.", "check_against_measurements": "This method missed its check: for six elements, differences between mean shifts were 0.32 V off, where 0.25 was allowed and predicting no change gives 0.44. That supports a large change's direction, and not its size. The other quantities are unchecked. Measured with Gd alone, in other stacks: about −0.35 V from a cap of unknown dose, though +0.11 V without the gate's silicon overlayer (Caraveo-Frescas et al., Applied Physics Letters, 2012).", "limits": "There is no silicon channel, gate metal or fixed charge, and the layer was put at the interface by hand. The potentials have no explicit long-range electrostatics. PET-MAD's energies favour large dipoles more than r²SCAN's do, so it probably exaggerates differences between layers. The slab's free faces can set its gap. The melt's height is fixed by an assumed volume for each oxide, which the added thickness mostly repeats.", "note": "This is one small glass. Its step scatters from glass to glass by 0.6 to 1.2 V, depending on the layer, so only the mean of many is a prediction. A state's shares are of its weight inside VASP's PAW spheres, and another division would give other shares.", "zero_of_the_shifts": "The blank only adds HfO₂ to HfO₂, which should shift nothing, yet its vacuum step lies 0.26 ± 0.05 V from that of the stack with no layer, for an unknown cause. So the zero of these shifts is unsure by about that much, and those from the blank were mostly more negative than the measured ones. This layer's mean shift is negative from the blank and positive from the stack with no layer, so the calculation doesn't show which way it moves a threshold.", "threshold_shift_of_all_cells_V": {"mean": -0.2, "standard_error": 0.069, "cells": 125, "mean_from_the_stack_with_no_layer": 0.067}, "r2SCAN": {"vacuum_step_hafnia_less_silica_eV": -0.118, "slab_gap_eV": 3.054, "highest_filled_state_shares": {"O": 0.92, "Si": 0.0, "Hf": 0.08, "Ta": 0.0, "Gd": 0.0}, "lowest_empty_state_shares": {"O": 0.16, "Si": 0.01, "Hf": 0.01, "Ta": 0.81, "Gd": 0.01}, "threshold_shift_V": -0.898, "largest_force_left_eV_per_angstrom": 0.44, "dopants": {"Gd": {"effective_coordination_number": 5.79, "oxygen_bond_angstrom": 2.313, "share_of_its_oxygens_on_Si": 0.08, "share_of_its_oxygens_on_Hf": 0.75}, "Ta": {"effective_coordination_number": 4.66, "oxygen_bond_angstrom": 1.926, "share_of_its_oxygens_on_Si": 0.31, "share_of_its_oxygens_on_Hf": 0.62}}, "Si_O_Si_bridges": 43, "oxygens_on_one_Si": 10, "O_O_bonds": 0}, "structure_from_the_learned_potentials": {"cell_angstrom": [10.5, 10.5, 30.0], "elements": "O Si O O O Si Si Si Si O O Si O O O O Si O O O O O O Si O Si O O O O O Si O O O O Si O O Si O O Si O Si Si O O O Si Si Si Si O Si Si O Si O O O Si Si O O O O O O O O O O Hf O O O Hf Hf Hf O O O Hf O O O O Hf Hf Hf Hf O Hf Hf O O O O O Hf Hf O O O Hf Hf Hf O O O O O O O Hf O O O O O O O Hf O O Hf Hf Hf O O Hf O O O O Hf O O O O O O Hf O Ta O Ta Ta Gd O O O O O Gd O O O Ta O Ta O O Ta O O O O O", "tags": "10011101111111000001100011010111011110101011100001010001110100000111000122221112212121111111212211222121222122221112111221121212211122112211221211111111111111111111111111", "positions_angstrom": [[5.028, 9.034, 12.464], [4.524, 10.298, 6.109], [1.972, 4.996, 6.655], [3.235, 10.345, 10.123], [2.281, 5.696, 10.994], [1.996, 2.064, 11.968], [3.104, 3.962, 7.225], [9.956, 6.702, 12.69], [5.909, 9.616, 11.275], [1.062, 8.797, 10.247], [1.004, 6.551, 13.077], [1.958, 9.887, 11.002], [1.29, 0.829, 11.204], [6.16, 0.429, 14.594], [4.598, 0.019, 7.747], [3.506, 0.895, 5.446], [0.924, 6.164, 7.12], [7.426, 4.479, 6.502], [9.435, 8.549, 8.819], [8.658, 8.202, 16.991], [5.674, 0.735, 11.151], [1.912, 10.171, 7.05], [0.801, 6.593, 8.689], [9.848, 1.529, 6.453], [2.673, 4.58, 13.425], [6.075, 6.249, 14.967], [3.828, 8.836, 5.885], [7.908, 1.247, 12.256], [4.62, 3.964, 6.558], [9.529, 3.906, 16.147], [4.575, 4.751, 11.113], [0.031, 7.672, 9.696], [3.237, 8.404, 8.403], [3.406, 0.464, 16.865], [6.025, 5.56, 13.417], [7.322, 2.598, 10.185], [3.67, 8.599, 13.178], [7.57, 10.186, 7.702], [6.025, 3.093, 12.44], [2.565, 8.672, 6.929], [9.88, 10.324, 12.658], [9.697, 3.078, 6.86], [6.674, 1.938, 11.501], [7.472, 9.271, 11.611], [5.88, 4.701, 12.059], [2.15, 1.126, 6.329], [9.974, 0.565, 7.766], [9.91, 5.659, 6.736], [6.497, 2.114, 7.089], [3.164, 4.495, 10.326], [7.138, 0.727, 6.519], [8.621, 10.431, 11.634], [8.919, 4.444, 7.208], [8.658, 4.427, 8.826], [4.135, 9.626, 9.032], [7.343, 4.138, 9.709], [5.439, 9.043, 9.828], [2.403, 5.933, 12.612], [6.092, 4.233, 8.704], [0.774, 2.42, 13.081], [2.488, 2.455, 7.225], [8.942, 10.105, 8.584], [6.124, 3.7, 7.161], [1.508, 7.546, 6.446], [8.492, 1.073, 5.674], [7.118, 5.055, 11.033], [8.952, 0.213, 10.085], [9.846, 7.019, 11.071], [3.309, 4.565, 8.69], [6.03, 0.002, 5.573], [0.724, 1.404, 5.596], [2.444, 3.11, 10.796], [3.536, 2.751, 22.736], [5.286, 3.867, 23.018], [0.039, 5.277, 22.536], [5.279, 5.238, 24.486], [1.835, 4.268, 16.131], [2.233, 3.039, 14.552], [1.895, 7.702, 19.289], [7.039, 1.284, 24.127], [7.036, 0.028, 22.545], [0.222, 8.97, 18.956], [1.785, 10.488, 24.499], [5.386, 8.285, 19.155], [7.033, 8.001, 22.728], [8.793, 9.694, 20.689], [1.766, 9.216, 20.926], [10.419, 6.543, 16.152], [3.129, 5.419, 17.043], [3.35, 0.084, 20.474], [0.265, 5.136, 20.373], [4.091, 2.168, 17.892], [3.524, 5.278, 22.536], [8.618, 8.383, 19.086], [8.789, 3.866, 23.02], [8.782, 5.241, 24.488], [1.631, 6.582, 20.91], [4.046, 6.886, 19.664], [8.791, 10.488, 24.497], [5.286, 10.489, 24.5], [5.283, 9.119, 23.028], [3.409, 5.088, 20.35], [3.533, 0.027, 22.544], [5.196, 4.227, 20.872], [0.038, 2.751, 22.738], [3.529, 6.529, 24.121], [1.786, 3.868, 23.024], [0.235, 0.025, 20.282], [0.038, 0.029, 22.54], [0.032, 8.003, 22.731], [5.29, 2.431, 24.547], [1.778, 7.682, 24.551], [10.263, 4.092, 18.503], [6.368, 7.804, 14.877], [9.729, 6.563, 19.148], [3.537, 1.282, 24.127], [1.941, 5.576, 18.766], [5.224, 9.443, 20.819], [5.016, 8.643, 17.132], [1.789, 2.431, 24.554], [5.284, 7.679, 24.549], [2.578, 7.41, 17.237], [4.668, 1.305, 19.566], [7.031, 6.532, 24.116], [7.442, 4.981, 18.264], [7.029, 5.277, 22.532], [7.108, 4.385, 20.108], [8.784, 9.119, 23.024], [0.038, 1.28, 24.128], [8.94, 4.319, 20.934], [5.97, 1.729, 17.019], [9.123, 5.524, 17.483], [7.04, 2.752, 22.733], [8.779, 7.681, 24.548], [3.547, 6.998, 13.009], [1.808, 3.934, 20.904], [1.782, 9.119, 23.024], [3.532, 8.002, 22.737], [7.032, 7.275, 19.631], [6.784, 3.495, 14.879], [1.783, 5.239, 24.498], [8.787, 2.432, 24.554], [9.162, 10.222, 15.295], [0.032, 6.533, 24.121], [10.162, 1.244, 18.556], [5.692, 2.054, 15.246], [9.507, 7.837, 13.788], [10.008, 1.013, 14.207], [8.503, 4.27, 14.631], [6.86, 0.596, 20.294], [4.809, 5.774, 15.862], [1.778, 1.222, 20.411], [7.627, 5.712, 15.569], [7.267, 2.528, 19.762], [2.406, 9.293, 12.438], [6.85, 9.438, 16.112], [3.668, 9.004, 14.74], [3.156, 1.855, 13.078], [3.947, 2.701, 15.623], [10.073, 8.254, 15.592], [8.857, 2.389, 14.208], [0.38, 2.568, 17.498], [3.236, 9.284, 18.87], [1.191, 9.124, 15.865], [3.205, 9.159, 16.561], [9.202, 5.297, 13.174], [7.036, 9.669, 18.558], [2.07, 2.398, 18.057], [4.087, 4.169, 18.359], [0.705, 1.753, 15.603]]}, "structure_after_r2SCAN": {"cell_angstrom": [10.5, 10.5, 30.0], "elements": "O Si O O O Si Si Si Si O O Si O O O O Si O O O O O O Si O Si O O O O O Si O O O O Si O O Si O O Si O Si Si O O O Si Si Si Si O Si Si O Si O O O Si Si O O O O O O O O O O Hf O O O Hf Hf Hf O O O Hf O O O O Hf Hf Hf Hf O Hf Hf O O O O O Hf Hf O O O Hf Hf Hf O O O O O O O Hf O O O O O O O Hf O O Hf Hf Hf O O Hf O O O O Hf O O O O O O Hf O Ta O Ta Ta Gd O O O O O Gd O O O Ta O Ta O O Ta O O O O O", "tags": "10011101111111000001100011010111011110101011100001010001110100000111000122221112212121111111212211222121222122221112111221121212211122112211221211111111111111111111111111", "positions_angstrom": [[4.894, 9.065, 12.336], [4.524, 10.298, 6.109], [1.972, 4.996, 6.655], [3.243, 10.396, 10.078], [2.199, 5.836, 10.926], [2.057, 2.194, 12.04], [3.104, 3.962, 7.225], [9.766, 6.907, 12.634], [5.885, 9.636, 11.251], [1.033, 8.922, 10.121], [0.821, 6.747, 13.014], [1.931, 9.977, 10.93], [1.413, 0.958, 11.227], [5.769, 0.799, 13.963], [4.598, 0.019, 7.747], [3.506, 0.895, 5.446], [0.924, 6.164, 7.12], [7.426, 4.479, 6.502], [9.435, 8.549, 8.819], [8.133, 8.73, 16.691], [5.744, 0.768, 11.113], [1.912, 10.171, 7.05], [0.801, 6.593, 8.689], [9.848, 1.529, 6.453], [2.377, 4.69, 13.292], [5.726, 6.611, 14.873], [3.828, 8.836, 5.885], [7.946, 1.219, 12.308], [4.62, 3.964, 6.558], [8.979, 4.25, 15.985], [4.516, 4.938, 11.079], [0.048, 7.71, 9.668], [3.237, 8.404, 8.403], [2.741, 0.987, 16.395], [5.979, 5.648, 13.379], [7.391, 2.662, 10.29], [3.556, 8.689, 13.123], [7.57, 10.186, 7.702], [5.922, 3.182, 12.383], [2.565, 8.672, 6.929], [9.924, 10.445, 12.554], [9.697, 3.078, 6.86], [6.69, 1.975, 11.564], [7.436, 9.262, 11.611], [5.817, 4.832, 11.984], [2.15, 1.126, 6.329], [9.974, 0.565, 7.766], [9.91, 5.659, 6.736], [6.497, 2.114, 7.089], [3.111, 4.619, 10.315], [7.138, 0.727, 6.519], [8.621, 10.371, 11.607], [8.919, 4.444, 7.208], [8.658, 4.427, 8.826], [4.135, 9.626, 9.032], [7.347, 4.164, 9.714], [5.458, 9.062, 9.791], [2.207, 6.088, 12.56], [6.092, 4.233, 8.704], [0.718, 2.518, 12.978], [2.488, 2.455, 7.225], [8.942, 10.105, 8.584], [6.124, 3.7, 7.161], [1.508, 7.546, 6.446], [8.492, 1.073, 5.674], [7.077, 5.134, 10.99], [8.892, 0.226, 10.07], [9.782, 7.122, 10.996], [3.309, 4.565, 8.69], [6.03, 0.002, 5.573], [0.724, 1.404, 5.596], [2.51, 3.211, 10.853], [2.997, 3.274, 22.398], [4.747, 4.391, 22.68], [-0.499, 5.801, 22.198], [4.741, 5.762, 24.149], [1.253, 4.784, 15.864], [1.777, 3.368, 14.625], [1.362, 8.159, 18.951], [6.5, 1.808, 23.789], [6.498, 0.551, 22.207], [-0.301, 9.442, 18.636], [1.246, 11.011, 24.161], [4.901, 8.747, 18.877], [6.495, 8.525, 22.39], [8.292, 10.151, 20.392], [1.269, 9.692, 20.589], [9.963, 7.024, 16.017], [2.649, 5.846, 16.79], [2.821, 0.567, 20.139], [-0.275, 5.634, 20.087], [3.589, 2.602, 17.494], [2.986, 5.802, 22.198], [8.107, 8.862, 18.783], [8.251, 4.389, 22.683], [8.244, 5.764, 24.15], [1.122, 7.073, 20.579], [3.526, 7.365, 19.306], [8.253, 11.012, 24.159], [4.748, 11.012, 24.163], [4.745, 9.642, 22.69], [2.867, 5.574, 20.04], [2.994, 0.55, 22.206], [4.649, 4.723, 20.574], [-0.5, 3.274, 22.4], [2.991, 7.053, 23.783], [1.248, 4.392, 22.686], [-0.278, 0.474, 19.996], [-0.501, 0.552, 22.202], [-0.506, 8.526, 22.393], [4.751, 2.954, 24.209], [1.24, 8.205, 24.213], [9.761, 4.547, 18.292], [5.938, 8.156, 14.63], [9.225, 7.052, 18.864], [2.999, 1.805, 23.789], [1.425, 6.046, 18.457], [4.666, 9.919, 20.499], [4.549, 9.134, 16.912], [1.25, 2.954, 24.216], [4.746, 8.202, 24.211], [2.12, 7.827, 16.933], [4.143, 1.719, 19.167], [6.493, 7.055, 23.779], [6.935, 5.537, 18.039], [6.49, 5.8, 22.194], [6.558, 4.889, 19.83], [8.246, 9.642, 22.686], [-0.5, 1.803, 23.79], [8.396, 4.793, 20.621], [5.199, 1.657, 16.347], [8.63, 5.933, 17.237], [6.502, 3.275, 22.396], [8.241, 8.204, 24.21], [3.404, 7.075, 13.034], [1.267, 4.441, 20.588], [1.244, 9.642, 22.686], [2.993, 8.525, 22.399], [6.531, 7.772, 19.363], [6.374, 3.566, 14.906], [1.244, 5.762, 24.16], [8.249, 2.955, 24.216], [8.682, 10.684, 14.958], [-0.506, 7.056, 23.783], [9.554, 1.678, 18.352], [4.988, 2.326, 14.592], [9.252, 8.144, 13.565], [9.608, 1.402, 13.875], [7.944, 4.589, 14.456], [6.337, 1.113, 19.945], [4.403, 6.16, 15.666], [1.25, 1.687, 20.084], [7.214, 6.105, 15.501], [6.661, 3.07, 19.332], [2.295, 9.282, 12.315], [6.313, 10.008, 15.799], [3.38, 9.323, 14.583], [3.172, 2.099, 13.265], [3.534, 3.431, 15.533], [9.614, 8.701, 15.382], [8.626, 2.97, 13.728], [-0.208, 2.989, 17.294], [2.648, 9.8, 18.49], [0.735, 9.59, 15.645], [2.708, 9.629, 16.333], [8.907, 5.613, 13.12], [6.546, 10.141, 18.27], [1.55, 2.804, 17.695], [3.523, 4.572, 18.109], [0.117, 2.181, 15.418]]}, "run_times": ["melt and quench of 2 cells with the learned potential PET-MAD, 64 runs (170 atoms): 2,797 to 6,468 s each on 4 vCPUs (AMD EPYC, Intel Xeon).", "r²SCAN relaxation in VASP, 127 runs (170 atoms): 1,144 to 11,300 s each on 16 vCPUs (AMD EPYC, Intel Xeon).", "HSE06 single point in VASP, 4 runs (170 atoms): 1,618 to 2,633 s each on 16 vCPUs (AMD EPYC)."]}